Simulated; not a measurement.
{"formula": "Co8Si", "space_group": "I4/mmm", "property": "Bader charges", "method": {"name": "r²SCAN, with Bader's analysis of the density", "program": "our DFT code", "known_error": "In our tests on over 100 crystals, our DFT code's and VASP's mean charges of an element differed by 0.01 e in the median, and by about 0.3 e at most, in perchlorates, where our DFT code's match a calculation with all the electrons."}, "notes": ["A Bader charge is not an oxidation state: in a salt it's usually smaller, and in an alloy it also counts how the atoms share the space.", "Our own script averages the atoms' charges, and gives any maximum of the density on a bond between two like atoms of a non-metal or metalloid to those atoms.", "Electrons between the atoms, as in an electride, count as an atom's unless the density has a maximum there.", "The remaining notes are on the crystal's structure and ground state.", "r²SCAN puts the magnetic metals Cr, Fe and Co too low in energy beside many of their compounds, so one that has been made can seem unstable, most of all where that element is among its competing phases.", "r²SCAN can give a metal moments that are too large, or that the real one lacks, and can choose the wrong order."], "structure": {"cell": {"a": 7.429, "c": 3.535}, "sites": [["Co", "8h", 0.3322, 0.3322, 0], ["Co", "8i", 0.336, 0, 0], ["Si", "2a", 0, 0, 0]], "relaxed_in": "r²SCAN", "starting_structure": "a calculated one from the Alexandria database"}, "values": {"mean_charges_e": {"Co": 0.0, "Si": 0.03}, "mean_basin_volumes_Å3": {"Co": 10.7, "Si": 12.2}}, "ground_state": {"method": "r²SCAN", "program": "our DFT code", "energy_above_hull_meV_per_atom": 55, "magnetic_order": "ferromagnetic"}, "run_times": {"this_property": ["Our DFT code, r²SCAN single point with Bader charges (9 atoms, 1,029 k-points, spin-polarised): 2.0 min on 4 vCPUs (AMD EPYC)."]}}